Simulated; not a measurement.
{"formula": "BaGeN2", "space_group": "Cmce", "property": "lattice thermal conductivity", "of": {"temperature_K": 600}, "method": {"name": "the phonons' Boltzmann equation with three-phonon, four-phonon and isotope scattering, and wave-like tunnelling between branches, on forces from r²SCAN", "program": "The DFT code, phono3py 4.13 and FourPhonon 1.3, with our own scripts for the force constants", "known_error": "In our test of r²SCAN near 300 K on 7 crystals with such strongly damped phonons, it was typically a factor of 1.4 from the measured value, and mostly too low."}, "notes": ["The crystal is taken as perfectly ordered, and any mixing of its elements on one kind of site, as in a solid solution, would usually lower the conductivity, and greatly if their masses differ widely.", "The conductivity is a mean over directions, for the perfect lattice as it is at 0 K, whether or not that survives to this temperature.", "The force constants were fitted to the forces in 86 randomly displaced supercells, with Born charges found by perturbation theory with r²SCAN.", "The strongest bonds set the cubic forces' share, which says little of a loosely held atom.", "The carriers' medians are weighted by the heat that each mode carries, and that of the free path needn't be the product of the other two. These medians follow whichever modes still carry the heat, so more scattering can raise them.", "The carriers' speed along a direction is only its part that way, and the figures that name no direction are of the mean.", "Branches are counted from the lowest at each wavevector.", "The phonons' mesh has 378 wavevectors, and a listed mode's share of the heat is that of all its equivalent wavevectors together. The modes nearest Γ also stand for the longer waves that the mesh misses, so their shares, and those of the lowest frequencies, depend on the mesh. The four-phonon rates are sampled at random, so the lifetime and share of a mode that is scattered mostly that way can be far off.", "Tunnelling between branches is in the conductivity, and is left out of the shares of the heat and of the medians.", "An element's sites are numbered in the order in which the structure lists them.", "Wavevectors q are in the reciprocal axes of the conventional cell. After ≡ comes the shortest equivalent one.", "The remaining notes are on the crystal's structure and ground state.", "The gap in r²SCAN is typically 20 to 30% too narrow, by our tests."], "caution": "Some of these results are doubtful; see the notes after them.", "structure": {"cell": {"a": 5.807, "b": 11.868, "c": 7.701}, "sites": [["Ba", "8f", 0, 0.1715, 0.0714], ["Ge", "8f", 0, 0.0554, 0.6453], ["N", "8e", 0.25, 0.3775, 0.25], ["N", "8f", 0, 0.1004, 0.4066]], "relaxed_in": "r²SCAN", "starting_structure": "a calculated one from the Open Quantum Materials Database"}, "values": {"conductivity_W_per_m_K": 1.9, "conductivity_by_axis_W_per_m_K": {"a": 2.4, "b": 1.0, "c": 2.2}, "isotopically_pure_conductivity_W_per_m_K": 1.9, "conductivity_in_100_nm_grains_W_per_m_K": 1.7, "conductivity_by_axis_within_one_100_nm_grain_W_per_m_K": {"a": 2.2, "b": 0.9, "c": 1.9}, "frequency_below_which_heat_is_carried_in_100_nm_grains_cm-1": {"50%": 70, "90%": 631}, "percent_of_heat_by_the_lowest_three_branches_in_100_nm_grains": 48, "lattice_thermal_diffusivity_mm2_per_s": 0.81, "isochoric_heat_capacity_MJ_per_m3_K": 2.32, "heat_carriers": {"median_free_path_nm": 5.4, "median_speed_km_per_s": 2.4, "median_lifetime_ps": 2.7, "percent_of_heat_capacity_that_carries_half_the_heat": 2.0}, "heat_carriers_along_the_best_direction": {"median_speed_km_per_s": 2.3, "median_lifetime_ps": 1.5, "percent_of_heat_capacity_that_carries_half_the_heat": 2.6}, "heat_carriers_along_the_worst_direction": {"median_speed_km_per_s": 1.8, "median_lifetime_ps": 4.0, "percent_of_heat_capacity_that_carries_half_the_heat": 0.39}, "frequency_below_which_heat_is_carried_cm-1": {"50%": 58, "90%": 607}, "percent_of_heat_by_frequency_cm-1": {"0 to 100": 66, "100 to 200": 10, "200 to 300": 8, "300 to 400": 3, "400 to 500": 1, "500 to 600": 1, "600 to 700": 3, "700 to 800": 4, "over 800": 4}, "percent_of_heat_by_branch": {"1": 15, "2": 22, "3": 17, "4": 4, "5": 2, "6": 1, "7 to 48": 38}, "modes_that_carry_the_most_heat": [{"branch": 3, "at": "q = (1/9, 0, 1/7)", "equivalent_wavevectors": 4, "frequency_cm-1": 46, "speed_km_per_s": 4.9, "lifetime_ps": 8.4, "percent_of_heat": 3.1}, {"branch": 3, "at": "q = (0, 0, 1/7)", "equivalent_wavevectors": 2, "frequency_cm-1": 36, "speed_km_per_s": 5.7, "lifetime_ps": 11, "percent_of_heat": 2.8}, {"branch": 3, "at": "q = (1/9, 0, 0)", "equivalent_wavevectors": 2, "frequency_cm-1": 37, "speed_km_per_s": 5.4, "lifetime_ps": 10, "percent_of_heat": 2.5}, {"branch": 3, "at": "q = (0, 1/3, 0)", "equivalent_wavevectors": 2, "frequency_cm-1": 43, "speed_km_per_s": 4.5, "lifetime_ps": 8.3, "percent_of_heat": 2.2}, {"branch": 2, "at": "q = (1/9, 1/3, 1/7)", "equivalent_wavevectors": 8, "frequency_cm-1": 36, "speed_km_per_s": 3.0, "lifetime_ps": 7.3, "percent_of_heat": 2.2}, {"branch": 1, "at": "q = (0, 0, 1/7)", "equivalent_wavevectors": 2, "frequency_cm-1": 13, "speed_km_per_s": 2.3, "lifetime_ps": 46, "percent_of_heat": 1.9}, {"branch": 2, "at": "q = (1/9, 0, 0)", "equivalent_wavevectors": 2, "frequency_cm-1": 15, "speed_km_per_s": 2.4, "lifetime_ps": 37, "percent_of_heat": 1.8}, {"branch": 3, "at": "q = (0, 1/3, 1/7)", "equivalent_wavevectors": 4, "frequency_cm-1": 52, "speed_km_per_s": 4.3, "lifetime_ps": 4.7, "percent_of_heat": 1.8}], "heat_capacity_weighted_anharmonic_linewidth_percent_of_frequency": 5.1, "cubic_forces_at_classical_thermal_displacements_percent_of_harmonic": 22, "four_phonon_percent_of_heat_carrying_phonons_scattering": 18, "tunnelling_percent_of_conductivity": 20}, "ground_state": {"method": "r²SCAN", "program": "dft", "energy_above_hull_meV_per_atom": 0, "magnetic_order": "none"}, "notes_on_the_results": {"notes": ["The conductivity would be 21% higher without four-phonon scattering, and unchanged in the relaxation-time approximation.", "Our own correction for the longest sound waves, which phono3py's mesh samples poorly, gives 9% of the conductivity.", "The grains' walls are taken to scatter every phonon. The conductivity in grains includes 0.37 W/(m K) of tunnelling, which was calculated again with the walls' scattering added to the modes' widths. The values by axis within one grain include tunnelling.", "Tunnelling isn't calculated again for the mean values without four-phonon scattering and with one isotope of each element, but is held at 0.37 W/(m K).", "By the fitted force constants, the lowest optical mode at Γ is 70 cm⁻¹, moving the atoms mostly along a, with 93% of its kinetic energy on Ba; and the lowest mode of the waves that double the cell, at the zone-boundary point q = (1, 0, 0) ≡ (0, 1, 0), is 24 cm⁻¹, moving the atoms mostly along a, with 79% of its kinetic energy on Ba, 11% on Ge and 11% on N (11% on N1). Under 40 cm⁻¹ the fit can be off by tens of cm⁻¹, and can hide a weak instability. A mode can be low because its atoms are heavy, so these shares needn't show which atom is held most loosely.", "At 600 K its phonons are strongly damped. Heat then also shifts their frequencies, which is left out, and can change the value by a third or more.", "A separate calculation of its harmonic spectrum, by frozen waves, found no imaginary mode at its own wavevectors."]}, "run_times": {"this_property": ["Drawing of randomly displaced supercells: 2 s on 4 vCPUs (Intel Xeon).", "r²SCAN single point, 80 runs: from 9 s (48 atoms, 2×2×2 k-mesh) to 23 s (80 atoms, 2×2×2 k-mesh) on 16 vCPUs (AMD EPYC), summing to 18 min.", "r²SCAN single point, 10 runs: from 16 s (48 atoms, 4 k-points) to 27 s (80 atoms, 2 k-points) on 4 vCPUs (AMD EPYC), summing to 3.4 min.", "r²SCAN DFPT permittivity and Born charges with their ground state (16 atoms, 72 k-points, further k-points of its own for the field's response): 16 s on 16 vCPUs (AMD EPYC).", "phono3py and FourPhonon, phonon Boltzmann transport with three-phonon scattering and randomly sampled four-phonon processes, after a fit of force constants to given forces (16 atoms, 378 three-phonon q-points): 2.6 min on 16 vCPUs (Intel Xeon).", "Together these used 5.7 vCPU-hours."]}}